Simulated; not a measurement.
{"formula": "SmPO4", "space_group": "P6_422", "property": "infrared spectrum", "method": {"name": "r²SCAN, from the harmonic vibrations at Γ and the Born charges", "program": "our DFT code", "known_error": "In our tests of r²SCAN on 200 measured infrared and Raman lines of 41 crystals, half of the frequencies were within 1.6% and nine in ten within 7%, soft ones worst, but no intensity was compared with a measurement; none of those tests used our PAW files with 4f in the core."}, "notes": ["By symmetry, the optical modes are 3A1 + 8E2, seen in Raman spectra alone; 4A2, seen in infrared spectra alone; 9E1, seen in both Raman and infrared spectra; and 5B1 + 5B2, seen in neither.", "Only a few kinds of bond are examined in naming a mode's motion, so it may also stretch others.", "The lines are at their harmonic, transverse frequencies. Stability away from Γ wasn't calculated. Intensities are areas, averaged over directions and for a mole of the formula as it's written. A relative one has the largest as 100, and is null where symmetry forbids the line. Brackets give the direction of the field that is absorbed. Only the main shares of the kinetic energy are given.", "The remaining notes are on the crystal's structure and ground state.", "A real form can lie above another if it is made at high pressure or temperature. DFT can also misrank two forms, as r²SCAN puts rutile above anatase, and hcp Co above bcc.", "Sm is calculated as trivalent, with its 4f electrons held in the core, so their moment and levels are left out. Its PAW file is pslibrary's, regenerated with an added f projector that was set by agreement with VASP.", "Sm's empty 4f level may really lie below the conduction band, and narrow the gap.", "The gap in r²SCAN is usually too narrow, unless a real 4f level lies inside it."], "structure": {"cell": {"a": 7.033, "c": 6.299}, "sites": [["Sm", "3c", 0.5, 0, 0], ["P", "3d", 0.5, 0, 0.5], ["O", "12k", 0.1382, 0.4454, 0.6832]], "relaxed_in": "r²SCAN", "starting_structure": "a measured one from the Crystallography Open Database"}, "values": {"infrared_active_lines": 13, "strongest_line_cm-1": 1008, "its_intensity_km_per_mol": 1803, "total_intensity_km_per_mol": 4470, "highest_polar_longitudinal_frequency_cm-1": 1163, "lines": [{"frequency_cm-1": 28, "symmetry": "B1", "relative_intensity": null, "raman_active": false, "kinetic_energy": "Sm 40%, O 39%, P 21%", "motion": "shifts PO₄ groups"}, {"frequency_cm-1": 113, "symmetry": "E2", "relative_intensity": null, "raman_active": true, "kinetic_energy": "Sm 91%"}, {"frequency_cm-1": 114, "symmetry": "B1", "relative_intensity": null, "raman_active": false, "kinetic_energy": "Sm 50%, O 40%"}, {"frequency_cm-1": 123, "symmetry": "E1 (⊥ c)", "relative_intensity": 0, "raman_active": true, "kinetic_energy": "Sm 83%"}, {"frequency_cm-1": 130, "symmetry": "A2 (∥ c)", "relative_intensity": 0, "raman_active": false, "kinetic_energy": "O 98%", "motion": "turns PO₄ groups"}, {"frequency_cm-1": 135, "symmetry": "B2", "relative_intensity": null, "raman_active": false, "kinetic_energy": "Sm 75%, O 16%"}, {"frequency_cm-1": 164, "symmetry": "E1 (⊥ c)", "relative_intensity": 8, "raman_active": true, "kinetic_energy": "O 52%, Sm 25%, P 22%", "motion": "shifts PO₄ groups"}, {"frequency_cm-1": 191, "symmetry": "E1 (⊥ c)", "relative_intensity": 0, "raman_active": true, "kinetic_energy": "O 98%", "motion": "turns PO₄ groups"}, {"frequency_cm-1": 200, "symmetry": "A2 (∥ c)", "relative_intensity": 24, "raman_active": false, "kinetic_energy": "O 52%, Sm 37%", "motion": "shifts PO₄ groups"}, {"frequency_cm-1": 202, "symmetry": "E2", "relative_intensity": null, "raman_active": true, "kinetic_energy": "O 94%", "motion": "turns PO₄ groups"}, {"frequency_cm-1": 210, "symmetry": "B2", "relative_intensity": null, "raman_active": false, "kinetic_energy": "O 86%", "motion": "turns PO₄ groups"}, {"frequency_cm-1": 229, "symmetry": "E1 (⊥ c)", "relative_intensity": 5, "raman_active": true, "kinetic_energy": "O 74%", "motion": "stretches Sm–O"}, {"frequency_cm-1": 239, "symmetry": "B1", "relative_intensity": null, "raman_active": false, "kinetic_energy": "O 88%", "motion": "turns PO₄ groups"}, {"frequency_cm-1": 246, "symmetry": "E2", "relative_intensity": null, "raman_active": true, "kinetic_energy": "O 74%, P 21%", "motion": "shifts PO₄ groups"}, {"frequency_cm-1": 258, "symmetry": "E1 (⊥ c)", "relative_intensity": 20, "raman_active": true, "kinetic_energy": "O 73%", "motion": "stretches Sm–O"}, {"frequency_cm-1": 278, "symmetry": "B2", "relative_intensity": null, "raman_active": false, "kinetic_energy": "O 63%, P 27%", "motion": "shifts PO₄ groups"}, {"frequency_cm-1": 371, "symmetry": "E2", "relative_intensity": null, "raman_active": true, "kinetic_energy": "O 100%", "motion": "bends PO₄ groups"}, {"frequency_cm-1": 421, "symmetry": "A1", "relative_intensity": null, "raman_active": true, "kinetic_energy": "O 100%", "motion": "bends PO₄ groups"}, {"frequency_cm-1": 465, "symmetry": "A1", "relative_intensity": null, "raman_active": true, "kinetic_energy": "O 100%", "motion": "bends PO₄ groups"}, {"frequency_cm-1": 504, "symmetry": "E2", "relative_intensity": null, "raman_active": true, "kinetic_energy": "O 100%", "motion": "bends PO₄ groups"}, {"frequency_cm-1": 520, "symmetry": "E1 (⊥ c)", "relative_intensity": 10, "raman_active": true, "kinetic_energy": "O 74%, P 26%", "motion": "bends PO₄ groups"}, {"frequency_cm-1": 542, "symmetry": "B1", "relative_intensity": null, "raman_active": false, "kinetic_energy": "O 74%, P 26%", "motion": "bends PO₄ groups"}, {"frequency_cm-1": 567, "symmetry": "B2", "relative_intensity": null, "raman_active": false, "kinetic_energy": "O 77%, P 22%", "motion": "bends PO₄ groups"}, {"frequency_cm-1": 583, "symmetry": "E1 (⊥ c)", "relative_intensity": 0, "raman_active": true, "kinetic_energy": "O 74%, P 25%", "motion": "bends PO₄ groups"}, {"frequency_cm-1": 619, "symmetry": "A2 (∥ c)", "relative_intensity": 14, "raman_active": false, "kinetic_energy": "O 68%, P 32%", "motion": "bends PO₄ groups"}, {"frequency_cm-1": 635, "symmetry": "E2", "relative_intensity": null, "raman_active": true, "kinetic_energy": "O 68%, P 31%", "motion": "bends PO₄ groups"}, {"frequency_cm-1": 985, "symmetry": "E2", "relative_intensity": null, "raman_active": true, "kinetic_energy": "O 100%", "motion": "stretches P–O symmetrically"}, {"frequency_cm-1": 1002, "symmetry": "A1", "relative_intensity": null, "raman_active": true, "kinetic_energy": "O 100%", "motion": "stretches P–O symmetrically"}, {"frequency_cm-1": 1008, "symmetry": "E1 (⊥ c)", "relative_intensity": 100, "raman_active": true, "kinetic_energy": "O 58%, P 42%", "motion": "stretches P–O antisymmetrically"}, {"frequency_cm-1": 1009, "symmetry": "B1", "relative_intensity": null, "raman_active": false, "kinetic_energy": "O 58%, P 42%", "motion": "stretches P–O antisymmetrically"}, {"frequency_cm-1": 1060, "symmetry": "E1 (⊥ c)", "relative_intensity": 7, "raman_active": true, "kinetic_energy": "O 60%, P 40%", "motion": "stretches P–O antisymmetrically"}, {"frequency_cm-1": 1062, "symmetry": "B2", "relative_intensity": null, "raman_active": false, "kinetic_energy": "O 59%, P 41%", "motion": "stretches P–O antisymmetrically"}, {"frequency_cm-1": 1064, "symmetry": "A2 (∥ c)", "relative_intensity": 58, "raman_active": false, "kinetic_energy": "O 56%, P 43%", "motion": "stretches P–O antisymmetrically"}, {"frequency_cm-1": 1115, "symmetry": "E2", "relative_intensity": null, "raman_active": true, "kinetic_energy": "O 60%, P 40%", "motion": "stretches P–O antisymmetrically"}]}, "ground_state": {"method": "r²SCAN", "program": "our DFT code", "energy_above_hull_meV_per_atom": 28, "magnetic_order_without_4f_moments": "none"}, "notes_on_the_results": {"notes": ["The Born charges, as means over directions and each element's atoms, are 3.96 for Sm, 3.49 for P and −1.86 for O. A line's dipole needn't follow from the mean Born charges, since their principal values run from 2.98 to 4.76 for Sm, from 2.70 to 4.15 for P and from −2.80 to −0.93 for O.", "The remaining notes are on the crystal's structure and ground state.", "The crystal's relaxation began in space group P3_121 with 18 atoms in the primitive cell, and ended within 0.03 Å of the higher symmetry of space group P6_422.", "The crystal lies 28 meV per atom above another structure of this formula, a measured one (COD 9001651) in space group P2_1/c."]}, "run_times": {"this_property": ["Our DFT code, r²SCAN DFPT Γ-point phonons, permittivity and Born charges with their ground state (18 atoms, 48 k-points): 4.2 min on 16 vCPUs (AMD EPYC)."]}}